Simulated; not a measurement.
{"formula": "Cs3Pb2SnCl9", "space_group": "P-3m1", "property": "band gap", "method": {"name": "HSE06, without phonons or spin–orbit coupling, but for the values that name the coupling", "program": "dft", "known_error": "In our tests on 56 compounds of Tl, Pb or Bi, HSE06 without spin–orbit coupling missed the measured gap by 0.5 eV on average, and was usually too wide."}, "notes": ["The change that spin–orbit coupling makes to the gap is from HSE06 made self-consistent with it.", "If this is a halide perovskite, its gap with the coupling is far too narrow: in our tests by 0.5 eV with germanium, and in static cubic cells by 1.1 to 2.1 with tin and 1.5 with lead."], "structure": {"cell": {"a": 7.91, "c": 9.687}, "sites": [["Cs", "1a", 0, 0, 0], ["Cs", "2d", "1/3", "2/3", 0.3334], ["Pb", "2d", "1/3", "2/3", 0.8305], ["Sn", "1b", 0, 0, 0.5], ["Cl", "3e", 0.5, 0, 0], ["Cl", "6i", 0.1646, 0.8354, 0.6641]], "relaxed_in": "r²SCAN+rVV10", "starting_structure": "a calculated one from the Alexandria database"}, "values": {"band_gap_eV": 2.09, "gap_type": "direct", "valence_top_at": "A", "conduction_bottom_at": "A", "least_direct_gap_eV": 2.09, "band_gap_with_spin_orbit_eV": 1.07, "least_direct_gap_with_spin_orbit_eV": 1.07}, "ground_state": {"method": "r²SCAN+rVV10", "program": "dft", "energy_above_hull_meV_per_atom": 28, "band_gap_eV": 1.74, "band_gap_with_spin_orbit_eV": 0.75, "magnetic_order": "none"}, "run_times": {"this_property": ["HSE06 single point (15 atoms, 18 k-points): 9 s on 16 vCPUs (AMD EPYC).", "HSE06 single point with band energies (15 atoms, 9 k-points, bands at 1 k-point): 18 s on 16 vCPUs (Intel Xeon).", "HSE06+SOC single point with band energies (15 atoms, 9 k-points, bands at 1 k-point): 68 s on 32 vCPUs (Intel Xeon).", "Together these used 43 vCPU-minutes."]}}